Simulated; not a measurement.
{"formula": "NbSeS", "space_group": "R3m", "property": "a calculation that gave no result", "of": {"calculation": "magnetocrystalline anisotropy", "settings": {"functional": "r2SCAN", "self-consistent": false}}, "method": {"name": "magnetocrystalline anisotropy, for the crystal as relaxed in r²SCAN+rVV10", "program": "dft"}, "notes": ["The remaining notes are on the crystal's structure and ground state.", "r²SCAN+rVV10 can choose the wrong magnetic order, or give one to a crystal that really has none."], "caution": "The crystal's structure or ground state is in some doubt; see the notes after the results.", "structure": {"cell": {"a": 3.404, "c": 18.809}, "sites": [["Nb", "3a", 0, 0, 0], ["Se", "3a", 0, 0, 0.4247], ["S", "3a", 0, 0, 0.2534]], "relaxed_in": "r²SCAN+rVV10", "starting_structure": "a calculated one from the Open Quantum Materials Database"}, "ground_state": {"method": "r²SCAN+rVV10", "program": "dft", "energy_above_hull_meV_per_atom": 9, "magnetic_order": "antiferromagnetic"}, "notes_on_the_results": {"notes": ["The anisotropy is not settled, since second variation couldn't be solved, and self-consistent runs alone aren't made for an order of so low a symmetry. The finest k-mesh has 90 points, with a smearing of 0.05 eV.", "The remaining notes are on the crystal's structure and ground state.", "In its magnetic order, a distortion shifts atoms by up to 0.01 Å, which is averaged out in the structure that is given.", "Calculated moments can open a gap as narrow as this crystal's in one that is really a metal, as r²SCAN's do in TaSe₂, though a real gap may also be wider."]}, "run_times": {"this_calculation": ["r²SCAN single point with force-theorem magnetic anisotropy, stopped by an error (12 atoms, 90 k-points, spin-polarised): 72 s on 16 vCPUs (AMD EPYC).", "r²SCAN single point (12 atoms, 90 k-points, spin-polarised): 85 s on 4 vCPUs (AMD EPYC).", "pymatgen, Ewald sums of magnetic dipoles: 1 s on 4 vCPUs (AMD EPYC).", "Together these used 25 vCPU-minutes."]}}